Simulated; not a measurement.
{"formula": "RbKNbBr6", "space_group": "P-31c", "property": "orbital make-up of the electronic states", "method": {"name": "r²SCAN+rVV10, with Löwdin's projections of the states", "program": "our DFT code", "known_error": "In our tests on 61 crystals, our DFT code and VASP agreed within 0.05 eV on a centre and 1 point on a share nine times in ten, but another choice of orbitals often changes a share by 10 to 60% of itself, and typically moves a centre by 0.1 eV, or by 0.3 for an early metal's d and 0.7 for a metal's p."}, "notes": ["Our DFT code projects the states on free atoms' orbitals, made orthogonal by Löwdin's method, and our own script averages over energy, so counts and shares are approximate.", "A shell's centre is the mean energy of the middle 80% of its filled states, over all its element's atoms, and its marks are the means around their 10% and 90% points. Its count includes its share of the bonds, so a formally empty shell has one too.", "Energies are from the valence-band top, and states are counted down to −17 eV. A shell may have gaps between its marks, so its centre is a mean and needn't be a level. Weight in a distant band can pull a mark far out, and the centre too.", "The shares of the highest filled and the lowest empty state are means over any states that are degenerate with them. Those within 0.3 eV can differ, since a flatter band nearby can outweigh that state.", "The rest of the states lies in shells that aren't named, such as most elements' outer s, or in no orbital, as between the atoms. Most metals' empty p shells aren't projected on, so their neighbours' counts and shares take in part of that weight.", "These states are calculated without spin–orbit coupling, which would split Br 4p and Rb 4p.", "The remaining notes are on the crystal's structure and ground state.", "Without a U, the gap in r²SCAN+rVV10 of a compound with moments on an open d shell can be several times too narrow.", "r²SCAN+rVV10 can choose the wrong magnetic order, or give one to a crystal that really has none."], "caution": "The crystal's structure or ground state is in some doubt; see the notes after the results.", "structure": {"cell": {"a": 7.875, "c": 12.477}, "sites": [["Rb", "2b", 0, 0, 0], ["K", "2c", "1/3", "2/3", 0.25], ["Nb", "2d", "2/3", "1/3", 0.25], ["Br", "12i", 0.0637, 0.4033, 0.6293]], "relaxed_in": "r²SCAN+rVV10", "starting_structure": "a calculated one from the Alexandria database"}, "values": {"filled_shells": {"Rb 4p": {"electrons_per_atom": 6.0, "centre_eV": -10.94, "lower_mark_eV": -11.0, "upper_mark_eV": -10.9}, "K 3p": {"electrons_per_atom": 6.0, "centre_eV": -13.61, "lower_mark_eV": -13.7, "upper_mark_eV": -13.6}, "Nb 4d": {"electrons_per_atom": 3.6, "centre_eV": null, "lower_mark_eV": null, "upper_mark_eV": -0.1}, "Br 4p": {"electrons_per_atom": 5.4, "centre_eV": -3.04, "lower_mark_eV": -4.4, "upper_mark_eV": -2.0}}, "shares_within_0.3_eV_of_the_valence_band_top_percent": {"Nb 4d": 66, "Br 4p": 30, "the rest": 4}, "shares_within_0.3_eV_of_the_conduction_band_bottom_percent": {"Nb 4d": 72, "Br 4p": 24, "the rest": 4}, "shares_of_the_highest_filled_state_percent": {"Nb 4d": 65, "Br 4p": 33, "the rest": 2}, "shares_of_the_lowest_empty_state_percent": {"Nb 4d": 74, "Br 4p": 22, "the rest": 5}, "other_spins_edge_below_the_valence_band_top_eV": 1.72, "other_spins_edge_above_the_conduction_band_bottom_eV": 0.46, "top_and_bottom_have_opposite_spins": false}, "ground_state": {"method": "r²SCAN+rVV10", "program": "our DFT code", "energy_above_hull_meV_per_atom": 79, "magnetic_order": "ferromagnetic", "kind_of_order_is_decided_in_this_method": false}, "notes_on_the_results": {"notes": ["Part of Nb 4d lies far down, among the s bands, which pull its lower mark down to −8.8 eV, and can pull its centre too, which comes out at −3.68 eV, so neither is given as a value.", "The highest energy at which Rb 4p holds most of the states is −10.86 eV, and the next band begins 5.80 eV above that. The highest energy at which K 3p holds most of the states is −13.56 eV, and the next band begins 2.60 eV above that.", "The remaining notes are on the crystal's structure and ground state.", "The magnetic order is undecided, since the lowest states are too close to rank with confidence. The spins lie 7.7 Å or more apart and hardly couple, so they would be paramagnetic at all but the lowest temperatures.", "A distortion to a lower symmetry strains the crystal by up to 0.2% and shifts atoms by up to 0.04 Å, which is averaged out in the structure that is given."]}, "run_times": {"this_property": ["Our DFT code, r²SCAN+rVV10 single point with density of states (18 atoms, 75 k-points, 320-point k-mesh for the density of states, spin-polarised): 3.2 min on 16 vCPUs (Intel Xeon)."]}}